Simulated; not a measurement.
{"formula": "C10H16O2", "space_group": "Cc", "property": "spin–orbit splittings at the band edges", "method": {"name": "r²SCAN with spin–orbit coupling", "program": "dft", "known_error": "In our tests on 11 semiconductors with no atom heavier than tellurium, r²SCAN's split-off energies were typically 5% under the measured ones (in Carrier and Wei, arXiv:cond-mat/0403409), while its gaps are usually too narrow, and its spin splittings have had only one test against measurement (Sakano et al., arXiv:1205.3005)."}, "notes": ["The bands, and so the gap, were made self-consistent with spin–orbit coupling, with no atom moved.", "Coordinates of k are in the reciprocal axes of the conventional cell.", "The remaining notes are on the crystal's structure and ground state.", "In a crystal of molecules, the gap in r²SCAN+rVV10 was typically 35 to 45% narrower than by G₀W₀ in our tests."], "structure": {"cell": {"a": 16.538, "b": 5.752, "c": 10.783, "beta": 125.23}, "sites": [["C", "4a", 0, 0.005, 0], ["C", "4a", 0.0429, 0.098, 0.9168], ["C", "4a", 0.0528, 0.2179, 0.586], ["C", "4a", 0.1539, 0.1371, 0.0275], ["C", "4a", 0.1637, 0.1779, 0.6963], ["C", "4a", 0.2116, 0.0807, 0.6209], ["C", "4a", 0.2138, 0.2578, 0.5173], ["C", "4a", 0.3185, 0.2878, 0.5645], ["C", "4a", 0.3217, 0.0191, 0.7374], ["C", "4a", 0.3722, 0.0708, 0.6576], ["H", "4a", 0.0093, 0.1373, 0.0808], ["H", "4a", 0.0078, 0.2629, 0.8611], ["H", "4a", 0.0246, 0.2797, 0.6504], ["H", "4a", 0.0277, 0.0244, 0.328], ["H", "4a", 0.0402, 0.3558, 0.5068], ["H", "4a", 0.1674, 0.2721, 0.1092], ["H", "4a", 0.1755, 0.0439, 0.7787], ["H", "4a", 0.1802, 0.4624, 0.8111], ["H", "4a", 0.1859, 0.2029, 0.9696], ["H", "4a", 0.3216, 0.3229, 0.4682], ["H", "4a", 0.3304, 0.1617, 0.2743], ["H", "4a", 0.3529, 0.1302, 0.8373], ["H", "4a", 0.347, 0.4433, 0.6374], ["H", "4a", 0.3599, 0.0722, 0.0813], ["H", "4a", 0.4204, 0.4738, 0.9209], ["H", "4a", 0.452, 0.0964, 0.7363], ["O", "4a", 0.1419, 0.3552, 0.4089], ["O", "4a", 0.2152, 0.3848, 0.7743]], "relaxed_in": "r²SCAN+rVV10", "starting_structure": "a measured one from the Crystallography Open Database"}, "values": {"r²SCAN_gap_without_the_coupling_eV": 3.99, "r²SCAN_gap_with_the_coupling_eV": 3.99, "valence_top_at": "near k = (0.08, 0.42, −0.08)", "conduction_bottom_at": "near k = (0.33, 0, 0)", "valence_spin_splitting_meV": 2, "conduction_spin_splitting_meV": 0, "conduction_spin_splitting_coefficient_α_eV_Å": "under 0.05"}, "ground_state": {"method": "r²SCAN+rVV10", "program": "dft", "energy_above_hull_meV_per_atom": 105, "magnetic_order": "none"}, "notes_on_the_results": {"notes": ["Without the coupling, neither edge is a threefold level that lies clear of the other bands, so no split-off energy is given.", "Spins at the valence edge: the band's two branches lie 1.8 meV apart. The edge is a valley away from the k-points at which time reversal makes them meet, so it has no linear coefficient.", "Spins at the conduction edge: the band's two branches lie within 1 meV of each other. Near Γ they have no splitting that is linear in k, or one with a coefficient under 0.05 eV Å.", "The remaining notes are on the crystal's structure and ground state.", "Its volume ends 6% smaller than in the measured structure from which it began. The calculation leaves out thermal and zero-point expansion."]}, "run_times": {"this_property": ["r²SCAN single point, 2 runs (56 atoms): 14 s (30 k-points) and 19 s (108 k-points) on 16 vCPUs (Intel Xeon).", "r²SCAN single point with band energies, 3 runs (56 atoms, 30 k-points): from 21 s (bands at 15 k-points) to 24 s (bands at 46 k-points) on 16 vCPUs (Intel Xeon), summing to 67 s.", "r²SCAN+SOC single point with band energies (56 atoms, 30 k-points, with a search for the band edges over many further k-points): 1.7 min on 16 vCPUs (Intel Xeon).", "Together these used 54 vCPU-minutes."]}}